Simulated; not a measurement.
{"formula": "C8H8Br2", "space_group": "P2_1/c", "property": "relaxed structure and formation energy", "method": {"name": "r²SCAN+rVV10", "program": "dft", "known_error": "On molecular and organic crystals with hydrogen in our tests, none with a Hubbard U, it put 14 formation energies 0.1 eV per atom below their measured enthalpies, and made volumes 5% too small, on average. Its competing phases and elements may have used any of our builds. Put on one zero, their energies agreed within 0.13 meV per atom in nine of ten, but about one magnetic run in fifty ended in another state."}, "notes": ["The hull is built from a list of measured and predicted phases of these elements, in the same method. Most of those were relaxed by a learned potential and then loosely by DFT, which in a few left the potential's cell as it was.", "The formation energy leaves out zero-point energy, which matters with so much hydrogen.", "The cohesive energy is relative to free atoms, and not to free molecules.", "An organic compound can lie far above the hull and still keep, since its bonds change only over high barriers.", "The groups are judged by their atoms' distances, and leave out bonds to metals.", "A label such as C1 counts that element's sites, in the structure's order.", "The formation energy is relative to graphite, H₂ molecules and solid Br₂.", "Our list of phases has no other structure of this formula, so none was compared.", "In a crystal of molecules, the gap in r²SCAN+rVV10 was typically 35 to 45% narrower than by G₀W₀ in our tests."], "structure": {"cell": {"a": 8.66, "b": 4.5, "c": 10.455, "beta": 100.62}, "sites": [["C", "4e", 0.0191, 0.1992, 0.1033], ["C", "4e", 0.1304, 0.6521, 0.4708], ["C", "4e", 0.1481, 0.0491, 0.0743], ["C", "4e", 0.2675, 0.6821, 0.9418], ["H", "4e", 0.0345, 0.1425, 0.683], ["H", "4e", 0.2357, 0.4802, 0.8862], ["H", "4e", 0.264, 0.0884, 0.1316], ["H", "4e", 0.3565, 0.6381, 0.0276], ["Br", "4e", 0.3836, 0.5784, 0.3285]], "relaxed_in": "r²SCAN+rVV10", "before_relaxation": {"source": "a measured one from the Crystallography Open Database", "space_group": "P2_1/c", "cell": {"a": 8.742, "b": 4.627, "c": 10.819, "beta": 98.89}, "sites": [["C", "4e", 0.0155, 0.1886, 0.1], ["C", "4e", 0.1301, 0.6456, 0.472], ["C", "4e", 0.1432, 0.0451, 0.072], ["C", "4e", 0.2694, 0.6951, 0.943], ["H", "4e", 0.0257, 0.1846, 0.6675], ["H", "4e", 0.2373, 0.5115, 0.9041], ["H", "4e", 0.2393, 0.076, 0.1205], ["H", "4e", 0.3387, 0.6558, 0.0202], ["Br", "4e", 0.3796, 0.5797, 0.3303]]}}, "values": {"formation_energy_eV_per_atom": -0.06, "energy_above_hull_meV_per_atom": 106, "cohesive_energy_eV_per_atom": 4.69, "band_gap_eV": 3.23, "gap_is_direct": false, "least_direct_gap_eV": 3.35, "density_g_per_cm3": 2.19, "volume_Å3_per_atom": 11.12, "magnetic_order": "none", "covalent_groups_of_non_metals_per_formula_unit": {"C8H8Br2": 1}, "dimensions_of_bonding": 0, "is_polar": false, "nearest_neighbours_Å": {"C–H": 1.08, "C–C": 1.39, "C–Br": 2.0}, "neighbours": {"C1 and C3": "1 H at 1.08 to 1.09 Å and 2 C at 1.39 to 1.40 Å (C–C–C 120°)", "C2": "3 C (2 at 1.40 and 1 at 1.48 Å)", "C4": "2 H at 1.09 Å (111° apart), 1 C at 1.48 Å and 1 Br at 2.00 Å (C–C–Br 111°)", "H1, H2, H3 and H4": "1 C at 1.08 to 1.09 Å", "Br": "1 C at 2.00 Å"}, "lowest_mixture_of_other_formulas": [{"formula": "CH4", "space_group": "I-43m", "share_of_atoms": 0.417, "formation_energy_eV_per_atom": -0.258, "structure_is_from": "the Materials Project"}, {"formula": "C", "share_of_atoms": 0.361}, {"formula": "HBr", "space_group": "Cmc2_1", "share_of_atoms": 0.222, "formation_energy_eV_per_atom": -0.264, "structure_is_from": "the Materials Project"}], "energy_above_that_mixture_meV_per_atom": 106}, "measured": ["Measured at 297 K: a = 8.742 Å, b = 4.627 Å, c = 10.819 Å and β = 98.89° (Zhang et al., Acta Crystallographica E, 2007; COD 2212018). The relaxed volume is 7.4% smaller. In the measured cell, the relaxed fractional coordinates put every atom but H within 0.07 Å of its measured place, and every H within 0.27 Å. A measured place of H is often rough, above all where it was found with X-rays, which hardly see H and put it too near the atom that it is bonded to.", "Measured: volume 12.01 Å³/atom (297 K, diffraction)."], "notes_on_the_results": {"notes": ["DFT reaches this structure both by itself and after a learned potential has taken the relaxation's first steps. No distortion of lower symmetry was looked for, except any that an order of spins or orbitals brings, so the crystal may be unstable against one.", "Its volume ends 7% smaller than in the measured structure from which it began. The calculation leaves out thermal and zero-point expansion.", "The strongest bonds, judged by their lengths, form separate C₈H₈Br₂ groups, and the shortest contact between those is H–H at 2.74 Å. Between atoms other than H it is C–C at 3.41 Å.", "No moments survive from a start with parallel spins.", "The band gap is indirect, from the zone-boundary point k = (0.5, 0.5, −0.5) to the zone-boundary point k = (0.5, 0, 0). The least direct gap lies at the zone-boundary point k = (0.5, 0, 0). Here k is in the reciprocal axes of the conventional cell."]}, "run_times": {"relaxation_and_ground_state": ["The learned potential PET-MAD, first guess at the structure, which DFT may not use (36 atoms): 24 s on 4 vCPUs (AMD EPYC).", "r²SCAN+rVV10 single point, 2 runs (36 atoms, 24 k-points, spin-polarised): 14 to 16 s each on 16 vCPUs (Intel Xeon).", "r²SCAN+rVV10 relaxation, 5 runs (36 atoms): from 6 s (30 k-points, 2 steps) to 14 s (96 k-points, 2 steps) on 16 vCPUs, summing to 50 s.", "r²SCAN+rVV10 single point with band energies, 2 runs (36 atoms, 30 k-points): 9 s (bands at 72 k-points) and 9 s (bands at 37 k-points) on 16 vCPUs (Intel Xeon).", "Together these used 28 vCPU-minutes."]}}